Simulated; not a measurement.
{"formula": "K2CoO2", "space_group": "P2_1/c", "property": "Bader charges", "method": {"name": "r²SCAN+U (U = 2.3 eV on Co), with Bader's analysis of the density", "program": "our DFT code", "known_error": "In our tests on over 100 crystals, our DFT code's and VASP's mean charges of an element differed by 0.01 e in the median, and by about 0.3 e at most, in perchlorates, where our DFT code's match a calculation with all the electrons."}, "notes": ["A Bader charge is not an oxidation state: in a salt it's usually smaller, and in an alloy it also counts how the atoms share the space.", "Our own script averages the atoms' charges, and gives any maximum of the density on a bond between two like atoms of a non-metal or metalloid to those atoms.", "The remaining notes are on the crystal's structure and ground state.", "In our tests on oxides, the gap in r²SCAN with a U missed measured ones by 0.5 eV on average, and was about as often too wide as too narrow.", "r²SCAN+U can choose the wrong magnetic order, or give one to a crystal that really has none."], "caution": "The crystal's structure or ground state is in some doubt; see the notes after the results.", "structure": {"cell": {"a": 6.532, "b": 9.474, "c": 6.896, "beta": 116.74}, "sites": [["K", "4e", 0.2172, 0.0851, 0.3968], ["K", "4e", 0.2508, 0.7375, 0.6392], ["Co", "4e", 0.3025, 0.0677, 0.9045], ["O", "4e", 0.0447, 0.1518, 0.7253], ["O", "4e", 0.4885, 0.0175, 0.1962]], "relaxed_in": "r²SCAN+U (U = 2.3 eV on Co)", "starting_structure": "a calculated one from the Materials Project"}, "values": {"mean_charges_e": {"K": 0.81, "Co": 1.01, "O": -1.32}, "mean_basin_volumes_Å3": {"K": 20.6, "Co": 17.8, "O": 18.2}}, "ground_state": {"method": "r²SCAN+U", "program": "our DFT code", "energy_above_hull_meV_per_atom": 7, "magnetic_order": "antiferromagnetic"}, "notes_on_the_results": {"notes": ["The remaining notes are on the crystal's structure and ground state.", "The lowest calculated mixture of competing phases rests on the fitted energy of Co, with which that metal's compounds are usually off by 0.1 eV for each of its atoms, and seldom by over 0.3. Alloys and other metal-rich compounds of Co are left out in r²SCAN+U, and one of them might lower the mixture."]}, "run_times": {"this_property": ["Our DFT code, r²SCAN+U single point with Bader charges (20 atoms, 96 k-points, spin-polarised): 77 s on 16 vCPUs (AMD EPYC)."]}}